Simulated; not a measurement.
{"formula": "Rb2SeO3", "space_group": "P321", "property": "refractive index and optical absorption", "method": {"name": "r²SCAN by independent particles, moved to HSE06's gap, without excitons, local fields, phonons or spin–orbit coupling", "program": "dft", "known_error": "In our tests on 54 crystals with direct gaps over 1.2 eV, it missed the refractive index measured below the gap by 3% on average, while Abbe numbers were about a quarter too high, and absorption near the edge was often only half the measured."}, "notes": ["Coordinates of k are in the reciprocal axes of the conventional cell.", "The remaining notes are on the crystal's structure and ground state.", "The gap in r²SCAN is typically 20 to 30% too narrow, by our tests."], "values": {"refractive_index_at_long_wavelengths": 1.64, "electronic_permittivity": 2.68, "refractive_index_at_589_nm": 1.66, "refractive_index_at_589_nm_by_polarisation": {"across c": 1.69, "along c": 1.6}, "birefringence_at_long_wavelengths": 0.085, "birefringence_at_589_nm": 0.091, "abbe_number": 42, "onset_of_direct_absorption_at_1_per_μm_eV": 5.88, "onset_above_band_gap_eV": 0.21, "onset_of_direct_absorption_at_10_per_μm_eV": 5.92, "direct_absorption_at_589_nm_per_μm": 0, "efficiency_of_an_ideal_solar_cell_0.5_μm_thick_by_direct_absorption_percent": 0.0}, "structure": {"cell": {"a": 6.361, "c": 7.404}, "sites": [["Rb", "1a", 0, 0, 0], ["Rb", "1b", 0, 0, 0.5], ["Rb", "2d", "1/3", "2/3", 0.1474], ["Se", "2d", "1/3", "2/3", 0.6713], ["O", "6g", 0.1649, 0.3908, 0.7693]], "relaxed_in": "r²SCAN", "starting_structure": "a calculated one from the Open Quantum Materials Database"}, "ground_state": {"method": "r²SCAN", "program": "dft", "energy_above_hull_meV_per_atom": 0, "magnetic_order": "none"}, "notes_on_the_results": {"notes": ["Every transition is moved up by 0.93 eV, which makes the least direct gap 5.88 eV, as in HSE06. The band gap in HSE06 is 5.66 eV, and without phonons nothing is absorbed between the two.", "The transition across r²SCAN's least direct gap, at a point near k = (0.36, 0.28, 0), is weak: its Kane energy 2|p|²/m is 0.78 eV, as a mean over polarisations (1.2 across c and 0.00 along c). That is summed over the 2 transitions within about 0.03 eV of the lowest. No transition at that point up to 3.0 eV higher has a mean Kane energy of 1 eV. But absorption is strong just above that gap, so the transition across the least direct gap doesn't describe the edge.", "The polarisations' onsets lie close together: their spread, from where one reaches 1 per μm to where all do, is 0.06 eV.", "Up to 13 eV, the mean ε₂, smoothed by 0.1 eV, has peaks of 2.0 at 6.4 eV, 2.4 at 7.8 eV, 3.6 at 10.6 eV and 2.2 at 12.2 eV.", "The onsets share the error of HSE06's gap. In our tests on crystals other than halides to which it gave 4 to 6 eV, HSE06 missed 14 measured band gaps by 0.4 eV on average, nearly always too narrow, and 28 edges of absorption by as much, either way."]}, "run_times": {"this_property": ["HSE06 single point with band energies (12 atoms, 18 k-points, bands at 3 k-points): 27 s on 16 vCPUs (Intel Xeon).", "r²SCAN single point with independent-particle optics (12 atoms, 100 k-points, 102 bands, k·p interpolation between the k-points): 53 s on 4 vCPUs (Intel Xeon).", "r²SCAN single point with independent-particle optics (12 atoms, 100 k-points, 1 k-point for the optics, 29 empty bands): 14 s on 4 vCPUs (AMD EPYC).", "Together these used 12 vCPU-minutes."]}}